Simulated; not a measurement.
{"formula": "Cs3K3MnCl8", "space_group": "R-3m", "property": "orbital make-up of the electronic states", "method": {"name": "r²SCAN+U+rVV10 (U = 1.7 eV on Mn), with Löwdin's projections of the states", "program": "our DFT code", "known_error": "In our tests on eleven compounds of Cr to Ni, VASP's U, which acts on other orbitals than our DFT code's, gave the d states 1 to 9 points more of the valence edge, in one made the lowest empty state another band's, and moved the d states' centre up by up to 0.4 eV and the anion's p down by up to 0.6 in the five where those were compared, while another choice of orbitals often changes a share by 10 to 60% of itself."}, "notes": ["Our DFT code projects the states on free atoms' orbitals, made orthogonal by Löwdin's method, and our own script averages over energy, so counts and shares are approximate.", "A shell's centre is the mean energy of the middle 80% of its filled states, over all its element's atoms, and its marks are the means around their 10% and 90% points. Its count includes its share of the bonds, so a formally empty shell has one too.", "Energies are from the valence-band top, and states are counted down to −12 eV, or −17 for Cs 5p, K 3p and Cl 3p. A shell may have gaps between its marks, so its centre is a mean and needn't be a level. Weight in a distant band can pull a mark far out, and the centre too.", "The U lowers the filled states of the shell that it acts on and raises the empty ones, so these figures depend on its size.", "The shares of the highest filled and the lowest empty state are means over any states that are degenerate with them. Those within 0.3 eV can differ, since a flatter band nearby can outweigh that state.", "The empty d shell of Cs isn't projected on, so the other atoms' shares take in part of that weight.", "These states are calculated without spin–orbit coupling, which would split Cs 5p.", "The remaining notes are on the crystal's structure and ground state.", "In our tests on five chlorides and bromides, the gap in r²SCAN with a U was up to 1.5 eV too narrow.", "r²SCAN+U+rVV10 can choose the wrong magnetic order, or give one to a crystal that really has none."], "caution": "Some of these results are doubtful; see the notes after them.", "values": {"filled_shells": {"Cs 5p": {"electrons_per_atom": 6.0, "centre_eV": -6.95, "lower_mark_eV": -7.2, "upper_mark_eV": -6.7}, "K 3p": {"electrons_per_atom": 6.0, "centre_eV": -11.85, "lower_mark_eV": -11.9, "upper_mark_eV": -11.8}, "Mn 3d": {"electrons_per_atom": 5.2, "centre_eV": -2.44, "lower_mark_eV": -3.3, "upper_mark_eV": -0.4}, "Cl 3p": {"electrons_per_atom": 5.8, "centre_eV": -1.52, "lower_mark_eV": -2.6, "upper_mark_eV": -1.0}}, "shares_within_0.3_eV_of_the_valence_band_top_percent": {"Cl 3p": 65, "Mn 3d": 33, "the rest": 2}, "shares_within_0.3_eV_of_the_conduction_band_bottom_percent": {"Cl 3p": 2, "the rest": 98}, "shares_of_the_highest_filled_state_percent": {"Cl 3p": 66, "Mn 3d": 33, "the rest": 1}, "shares_of_the_lowest_empty_state_percent": {"Cl 3p": 1, "the rest": 99}, "other_spins_edge_below_the_valence_band_top_eV": 0.91, "other_spins_edge_above_the_conduction_band_bottom_eV": 0.2, "top_and_bottom_have_opposite_spins": false}, "structure": {"cell": {"a": 8.85, "c": 23.604}, "sites": [["Cs", "9d", 0.5, 0, 0.5], ["K", "9e", 0.5, 0, 0], ["Mn", "3a", 0, 0, 0], ["Cl", "6c", 0, 0, 0.2606], ["Cl", "18h", 0.1397, 0.8603, 0.0622]], "relaxed_in": "r²SCAN+U+rVV10 (U = 1.7 eV on Mn)", "starting_structure": "a calculated one from the Alexandria database"}, "ground_state": {"method": "r²SCAN+U+rVV10", "program": "our DFT code", "energy_above_hull_meV_per_atom": 59, "magnetic_order": "ferromagnetic", "kind_of_order_is_decided_in_this_method": false}, "notes_on_the_results": {"notes": ["The highest energy at which Cs 5p holds most of the states is −6.75 eV, and the next band begins 3.40 eV above that. The highest energy at which K 3p holds most of the states is −11.70 eV, and the next band begins 4.30 eV above that.", "The rest of the states lies in shells that aren't named, such as most elements' outer s, or in no orbital, as between the atoms. At the conduction-band bottom it is so large that the named shells are a poor description. Most metals' empty p shells aren't projected on, so their neighbours' counts and shares take in part of that weight.", "The remaining notes are on the crystal's structure and ground state.", "The magnetic order is undecided, since the lowest states are too close to rank with confidence. The spins lie 8.9 Å or more apart and hardly couple, so they would be paramagnetic at all but the lowest temperatures.", "The gap depends on the order: in r²SCAN+U+rVV10 and on the same k-points, another state, with opposed spins and no net moment, has a gap that is 0.10 eV wider."]}, "run_times": {"this_property": ["Our DFT code, r²SCAN+U+rVV10 single point with density of states (15 atoms, 4×4×4 k-mesh, 8×8×8 k-mesh for the density of states, spin-polarised): 90 s on 16 vCPUs (Intel Xeon)."]}}